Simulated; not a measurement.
{"formula": "LaNbPO", "space_group": "P4/nmm", "property": "relaxed structure and formation energy", "method": {"name": "r²SCAN", "program": "dft", "known_error": "On compounds other than oxides and halides in our tests, it missed measured formation enthalpies by 0.06 eV per atom and volumes by 1.6% on average. Its competing phases and elements may have used any of our builds. Put on one zero, their energies agreed within 0.13 meV per atom in nine of ten, but about one magnetic run in fifty ended in another state."}, "notes": ["A learned potential took the relaxation's first steps, and DFT finished it. No distortion of lower symmetry was looked for, except any that an order of spins or orbitals brings, so the crystal may be unstable against one.", "The hull is built from a list of measured and predicted phases of these elements, in the same method. Most of those were relaxed by a learned potential and then loosely by DFT, which in a few left the potential's cell as it was.", "In our tests the cohesive energies of 22 transition metals missed by 0.4 eV per atom on average, and a compound carries its elements' errors in proportion.", "The states at the Fermi level are averaged over about 0.1 eV.", "Our list of phases has no other structure of this formula, so none was compared."], "structure": {"origin_choice": 2, "cell": {"a": 4.046, "c": 9.265}, "sites": [["La", "2c", 0.25, 0.25, 0.367], ["Nb", "2a", 0.75, 0.25, 0], ["P", "2c", 0.25, 0.25, 0.8289], ["O", "2b", 0.75, 0.25, 0.5]], "relaxed_in": "r²SCAN", "before_relaxation": {"source": "a calculated one from the Open Quantum Materials Database", "space_group": "P4/nmm", "origin_choice": 2, "cell": {"a": 4.043, "c": 9.229}, "sites": [["La", "2c", 0.25, 0.25, 0.3667], ["Nb", "2a", 0.75, 0.25, 0], ["P", "2c", 0.25, 0.25, 0.8253], ["O", "2b", 0.75, 0.25, 0.5]]}}, "values": {"formation_energy_eV_per_atom": -2.194, "energy_above_hull_meV_per_atom": 65, "cohesive_energy_eV_per_atom": 6.34, "band_gap_eV": 0.0, "states_at_fermi_level_per_eV_per_atom": 0.47, "unenhanced_sommerfeld_coefficient_mJ_per_K2_per_mol_of_atoms": 1.1, "density_g_per_cm3": 6.11, "volume_Å3_per_atom": 18.95, "magnetic_order": "none", "dimensions_of_bonding": 3, "is_polar": false, "nearest_neighbours_Å": {"La–O": 2.37, "Nb–P": 2.57}, "neighbours": {"La": "4 O at 2.37 Å and 4 P at 3.39 Å", "Nb": "4 P at 2.57 Å and 4 Nb at 2.86 Å [NbP₄ tetrahedron, angles 104 to 112°]", "P": "4 Nb at 2.57 Å and 4 La at 3.39 Å", "O": "4 La at 2.37 Å"}, "shortest_distances_of_other_pairs_Å": {"La–La": 3.78, "La–Nb": 3.96}, "lowest_mixture_of_other_formulas": [{"formula": "La2O3", "space_group": "P-3m1", "share_of_atoms": 0.417, "formation_energy_eV_per_atom": -3.683, "structure_is_from": "the Materials Project"}, {"formula": "Nb5P3", "space_group": "Pnma", "share_of_atoms": 0.333, "formation_energy_eV_per_atom": -0.985, "structure_is_from": "the Materials Project"}, {"formula": "LaP", "space_group": "Fm-3m", "share_of_atoms": 0.167, "formation_energy_eV_per_atom": -1.823, "structure_is_from": "the Materials Project"}, {"formula": "NbP", "space_group": "I4_1md", "share_of_atoms": 0.083, "formation_energy_eV_per_atom": -1.107, "structure_is_from": "the Materials Project"}], "energy_above_that_mixture_meV_per_atom": 65}, "notes_on_the_results": {"notes": ["Through its 4 P and 4 O, La shares faces with 4 La, edges with 4 La and 4 Nb, and corners with 4 La and 8 Nb. Through its 4 P, Nb shares edges with 4 La and 4 Nb, and corners with 8 La and 4 Nb (Nb–P–Nb 104°).", "The formation energy is relative to double hcp La, bcc Nb, black P (measured enthalpies usually start from red P or else from white P, which lies higher) and O₂ molecules.", "No lower state came from starting with parallel or opposed spins."]}, "run_times": {"relaxation_and_ground_state": ["The learned potential PET-MAD, first guess at the structure, which DFT may not use (8 atoms): 11 s on 4 vCPUs (Intel Xeon).", "r²SCAN single point, 9 runs: from 8 s (8 atoms, 216 k-points, light settings) to 17 s (16 atoms, 100 k-points, spin-polarised, light settings) on 4 vCPUs (AMD EPYC), summing to 1.7 min.", "r²SCAN single point, 2 runs (16 atoms, spin-polarised, light settings): 7 s (100 k-points) and 11 s (108 k-points) on 16 vCPUs (AMD EPYC).", "r²SCAN relaxation (8 atoms, 256 k-points, 5 steps): 14 s on 4 vCPUs (AMD EPYC).", "r²SCAN single point with band energies (8 atoms, 294 k-points, bands at 148 k-points): 14 s on 4 vCPUs (AMD EPYC).", "Together these used 14 vCPU-minutes."]}}